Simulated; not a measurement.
{"formula": "Nd2(C2O4)3·6H2O", "space_group": "P-1", "property": "surface energy and band edges", "of": {"face": "(1 -1 0)", "termination": "H, with half a plane of O2H2 at 0.71 Å, H at 0.98 Å, H at 1.17 Å, half a plane of O at 1.31 Å, H at 1.66 Å, half a plane of O at 1.78 Å, NdOH (out of NdO2H2) at 2.39 Å, O at 2.72 Å and CO2 at 3.29 Å beneath it as cut"}, "method": {"name": "r²SCAN+rVV10 on a slab, with HSE06 for the band edges that are marked so", "program": "our DFT code", "known_error": "In our tests on ten faces, ionisation energies were on average 0.4 eV off in HSE06 and 0.8 in r²SCAN, and up to 1.1 and 1.7 too low (MgO), and seven faces' affinities 0.3 and 0.4 eV off on average, and up to 0.9 and 1.2; the surface energy is untested."}, "notes": ["The cut isn't flat, but goes round some atoms.", "The cut breaks 2.6 Nd–O (2.56 Å) bonds per nm², besides 10.3 H···O (1.80 to 1.91 Å) hydrogen bonds, for the two new faces together.", "The band edges leave out the 4f levels of Nd, which may really lie in the gap and set the ionisation energy or the affinity.", "The slab is bare and stoichiometric. A learned potential (PET-OMat) chose its cut and starting positions, from which r²SCAN+rVV10 relaxed it, with its middle held. A reconstruction may have been missed.", "The remaining notes are on the crystal's structure and ground state.", "Nd is calculated as trivalent, with its 4f electrons held in the core, so their moment and levels are left out. Its PAW file is pslibrary's, regenerated with an added f projector that was set by agreement with VASP.", "The gap in r²SCAN+rVV10 is usually too narrow, but the 4f levels that are left out, above all Pr's and Tb's, can really lie inside a wide gap, and make the real one narrower still."], "caution": "Some of these results are doubtful; see the notes after them.", "values": {"surface_energy_J_per_m2": 0.41, "ionisation_energy_eV": 5.99, "electron_affinity_eV": 2.4, "ionisation_energy_hse06_eV": 6.82, "electron_affinity_hse06_eV": 1.9, "gap_at_face_eV": 3.59, "tensile_surface_stress_averaged_over_directions_N_per_m": 0.0, "outer_atoms_move_out_from_slab_middle_A": {"H": 0.23}}, "structure": {"cell": {"a": 5.965, "b": 7.493, "c": 8.815, "alpha": 98, "beta": 99.83, "gamma": 95.86}, "sites": [["Nd", "2i", 0.0082, 0.3133, 0.2929], ["H", "2i", 0.0399, 0.3614, 0.8784], ["H", "2i", 0.2107, 0.6868, 0.2167], ["H", "2i", 0.3567, 0.7418, 1.0107], ["H", "2i", 0.384, 0.9604, 0.2879], ["H", "2i", 0.4161, 0.0928, 0.7971], ["H", "2i", 0.4598, 0.6446, 0.8724], ["C", "2i", 0.0828, 0.0648, 0.9681], ["C", "2i", 0.1214, 0.9809, 0.4867], ["C", "2i", 0.4457, 0.5254, 0.5719], ["O", "2i", 0.0649, 0.6113, 0.2102], ["O", "2i", 0.133, 0.2247, 0.0401], ["O", "2i", 0.152, 0.0012, 0.8481], ["O", "2i", 0.2024, 0.8527, 0.5439], ["O", "2i", 0.2185, 0.0832, 0.4087], ["O", "2i", 0.2308, 0.4889, 0.5545], ["O", "2i", 0.3191, 0.6559, 0.9135], ["O", "2i", 0.4216, 0.4015, 0.3054], ["O", "2i", 0.4223, 0.8725, 0.2058]], "relaxed_in": "r²SCAN+rVV10", "starting_structure": "a measured one from the Crystallography Open Database", "slab": {"atoms": 190, "thickness_A": 24.4, "surface_cell": {"a": 8.82, "b": 9.09, "gamma": 76.9}}}, "ground_state": {"method": "r²SCAN+rVV10", "program": "our DFT code", "energy_above_hull_meV_per_atom": 30, "magnetic_order_without_4f_moments": "none"}, "notes_on_the_results": {"notes": ["Relaxing moves H atoms by up to 3.9 Å, so the values are of a face that has rearranged, and may no longer end as it was cut."]}, "run_times": {"this_property": ["The learned potential PET-OMat, first guess at the structure, which DFT may not use (38 atoms): 15 s on 4 vCPUs (Intel Xeon).", "The learned potential PET-OMat, screening and relaxations of candidate slabs, 4 runs: from 3.1 min (at most 128 atoms, 1 face) to 33 min (at most 128 atoms, 12 faces) on 16 vCPUs (AMD EPYC), summing to 55 min.", "Our DFT code, r²SCAN+rVV10 relaxation in a fixed cell, 8 runs (cell with vacuum): from 90 s (76 atoms, 9 k-points, 15 steps) to 8.4 min (76 atoms, 28 k-points, 16 steps) on 16 vCPUs (Intel Xeon), summing to 30 min.", "Our DFT code, r²SCAN+rVV10 single point, 12 runs: from 14 s (38 atoms, 45 k-points) to 5.0 min (114 atoms, 60 k-points, cell with vacuum) on 16 vCPUs (Intel Xeon), summing to 21 min.", "Our DFT code, r²SCAN+rVV10 single point with band energies, 3 runs: from 8 s (38 atoms, 20 k-points, bands at 1 k-point) to 3.4 min (190 atoms, 9 k-points, bands at 17 k-points, cell with vacuum) on 16 vCPUs (Intel Xeon), summing to 3.7 min.", "Our DFT code, HSE06 single point with band energies (38 atoms, 18 k-points, bands at 6 k-points): 3.5 min on 16 vCPUs (Intel Xeon).", "Our DFT code, HSE06 single point (114 atoms, 4 k-points, cell with vacuum): 35 min on 32 vCPUs (Intel Xeon).", "Our DFT code, HSE06 single point, 2 runs (76 atoms, cell with vacuum): 27 min (8 k-points) and 54 min (12 k-points) on 16 vCPUs.", "Together these used 70 vCPU-hours.", "These runs were for 3 cuts of its faces together."]}}